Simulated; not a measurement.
{"formula": "RuRhP", "space_group": "F-43m", "property": "optical response and colour of a metal", "method": {"name": "r²SCAN", "program": "dft", "known_error": "In our tests on 21 metals, its reflectance near 633 nm missed the measured one by 4 percentage points in the median, but by 19 to 28 in copper, TiN and AuAl₂, and in an earlier test by 38 in VN."}, "notes": ["The spectrum is that of independent particles, without local fields or spin–orbit coupling. The free electrons' damping isn't calculated, but taken as 0.1 eV. The transitions between bands are smeared by 0.1 eV, and their lifetimes, which would smooth peaks and dips, are left out.", "A reflectance is a flat surface's at normal incidence, and the colour is that of its mirror reflection in daylight. They and ε are means over polarisations. The film is free-standing and has that mean ε, and the sunlight is AM1.5G. The sphere is far smaller than the wavelength, and a value for a range is a mean over photon energy. The dip is the lowest clear local minimum from 390 to 750 nm, and its place is only rough.", "The lowest plasmon is taken as the first energy at which ε₁ rises through zero with an ε₂ under 2, or under 5 if that zero is sharp. The strongest peak of energy loss can lie far higher. Over 8 eV ε₁ often grazes zero, so the plasmon can be many eV wide, and another zero could have counted. Its energy hasn't been tested against measurement."], "values": {"unscreened_plasma_energy_of_free_electrons_eV": 7.47, "lowest_plasmon_eV": 21.71, "interband_onset_eV": null, "reflectance_percent": {"450 nm": 49, "550 nm": 48, "633 nm": 52, "650 nm": 53}, "permittivity_at_633_nm": {"ε1": -3.6, "ε2": 11}, "dip_in_reflectance": {"wavelength_nm": 520, "reflectance_percent": 47}, "interband_ε2": {"0.5 eV": 69, "0.75 eV": 36, "1 eV": 19, "1.25 eV": 12, "1.5 eV": 6.5, "2 eV": 11, "3 eV": 7.7, "5 eV": 7.8}, "plasmonic_quality_−ε1/ε2_at_633_nm": 0.32, "colour_CIELAB": {"L*": 76, "a*": 2, "b*": 2, "C*": 3}, "sunlight_absorbed_by_an_opaque_piece_percent": 32, "daylight_through_a_10_nm_film_percent": 35, "absorption_of_a_small_sphere_in_water_um2_per_um3": {"400 to 700 nm": 24, "700 to 1350 nm": 4.5}, "mean_interband_ε2_from_800_to_2500_nm": 26}, "structure": {"cell": {"a": 5.51}, "sites": [["Ru", "4a", 0, 0, 0], ["Rh", "4b", 0.5, 0.5, 0.5], ["P", "4c", 0.25, 0.25, 0.25]], "relaxed_in": "r²SCAN", "starting_structure": "a calculated one from the Alexandria database"}, "ground_state": {"method": "r²SCAN", "program": "dft", "energy_above_hull_meV_per_atom": 49, "magnetic_order": "none"}, "notes_on_the_results": {"notes": ["The mean ε₁ first rises through zero at 3.01 eV, but with an ε₂ of 7.9 that is too damped to count as a plasmon. The lowest zero that is sharp, or has little loss, is the plasmon at 21.71 eV.", "Up to 8 eV, the mean ε₂ of the transitions between bands has local peaks of 69 at 0.5 eV, 13 at 2.5 eV, 14 at 4.2 eV and 13 at 5.4 eV. It is already over 1 at 0.3 eV, the lowest energy that is looked at, so no onset is given. A clear window, in which it stays under 1 just above the plasmon, is looked for only where the plasmon lies under 5 eV.", "Between 0.5 and 5 eV, a small sphere of it in water absorbs with its most prominent peak at 4.91 eV, where its cross-section for each volume is 52 μm² per μm³ and ε is 0.34 + 8.4i. The sphere's plasmon needs ε₁ near −3.5 and a small ε₂."]}, "run_times": {"this_property": ["r²SCAN single point with independent-particle optics (3 atoms, 11×11×11 k-mesh, 44 bands, k·p interpolation between the k-points): 24 s on 4 vCPUs (AMD EPYC)."]}}